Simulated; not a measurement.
{"formula": "CoPt4Cu2", "space_group": "Cmmm", "property": "Bader charges", "method": {"name": "r²SCAN, with Bader's analysis of the density", "program": "our DFT code", "known_error": "In our tests on over 100 crystals, our DFT code's and VASP's mean charges of an element differed by 0.01 e in the median, and by about 0.3 e at most, in perchlorates, where our DFT code's match a calculation with all the electrons."}, "notes": ["A Bader charge is not an oxidation state: in a salt it's usually smaller, and in an alloy it also counts how the atoms share the space.", "Our own script averages the atoms' charges, and gives any maximum of the density on a bond between two like atoms of a non-metal or metalloid to those atoms.", "Electrons between the atoms, as in an electride, count as an atom's unless the density has a maximum there.", "The values leave out spin–orbit coupling.", "The remaining notes are on the crystal's structure and ground state.", "r²SCAN puts the magnetic metals Cr, Fe and Co too low in energy beside many of their compounds, so one that has been made can seem unstable, most of all where that element is among its competing phases.", "r²SCAN can give a metal moments that are too large, or that the real one lacks, and can choose the wrong order."], "structure": {"cell": {"a": 3.943, "b": 18.302, "c": 2.681}, "sites": [["Co", "2a", 0, 0, 0], ["Pt", "4i", 0, 0.1535, 0], ["Pt", "4j", 0, 0.4281, 0.5], ["Cu", "4j", 0, 0.2859, 0.5]], "relaxed_in": "r²SCAN", "starting_structure": "a calculated one from the Alexandria database"}, "values": {"mean_charges_e": {"Co": 0.68, "Pt": -0.33, "Cu": 0.32}, "mean_basin_volumes_Å3": {"Co": 10.3, "Pt": 16.5, "Cu": 10.2}}, "ground_state": {"method": "r²SCAN", "program": "our DFT code", "energy_above_hull_meV_per_atom": 92, "magnetic_order": "ferromagnetic"}, "run_times": {"this_property": ["Our DFT code, r²SCAN single point with Bader charges (7 atoms, 896 k-points, spin-polarised): 42 s on 16 vCPUs (AMD EPYC)."]}}